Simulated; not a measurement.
{"formula": "Ba2SrRuO6", "space_group": "I4/m", "property": "magnetic moments under pressure", "method": {"name": "r²SCAN, from cells of slightly less and more volume with the shape and atoms relaxed, at 0 K", "program": "dft", "known_error": "In our tests of r²SCAN on three strongly magnetic metals, the net moment's fall with pressure was within 12% of the measured one in two of them, but three times too small in YFe₂, and in 29 crystals whose d ln m/d ln V was 1 or more, another meta-GGA found no magnetic order in half, and typically differed by a factor of two in the rest."}, "notes": ["The remaining notes are on the crystal's structure and ground state.", "Without a U, r²SCAN can turn an insulating oxide or halide with moments into a metal.", "r²SCAN can give a metal moments that are too large, or that the real one lacks, and can choose the wrong order."], "caution": "Some of these results are doubtful; see the notes after them.", "values": {"log_moment_slope_with_log_volume": 0.05, "hydrostatic_bulk_modulus_GPa": 111}, "structure": {"cell": {"a": 5.974, "c": 8.695}, "sites": [["Ba", "4d", 0, 0.5, 0.25], ["Sr", "2a", 0, 0, 0], ["Ru", "2b", 0, 0, 0.5], ["O", "4e", 0, 0, 0.276], ["O", "8h", 0.2307, 0.3293, 0]], "relaxed_in": "r²SCAN", "starting_structure": "a guess, made by putting other elements into another crystal's structure, and relaxing or resizing it with learned potentials"}, "ground_state": {"method": "r²SCAN", "program": "dft", "energy_above_hull_meV_per_atom": 2, "magnetic_order": "ferromagnetic", "kind_of_order_is_decided_in_this_method": false}, "notes_on_the_results": {"notes": ["With 2% less and more volume (steps of 0.02 in ln V), and the shape and atoms relaxed, in the same magnetic order, the pressure changes by +2.33 and −2.12 GPa, which is a bulk modulus of 111 GPa. Each 1% of volume changes a by 0.37% and c by 0.26%.", "The integral of the spin density's size, which is 0.21 μB per atom, changes by −0.11% when squeezed and by +0.11% when stretched, so d ln m/d ln V is 0.05. The net moment doesn't change.", "Its elastic constants didn't settle whether the structure is mechanically stable, and these results are for it with its symmetry kept.", "The remaining notes are on the crystal's structure and ground state.", "The magnetic order is undecided, since the lowest states are too close to rank with confidence.", "The Ru ions lie on a symmetry axis and, by a rough count from the net moment, may have their d level partly filled. Uniform strains that split it led to no clearly lower state, but no run started from a Jahn–Teller distortion that alternates from ion to ion. So r²SCAN could have missed a gap that needs such a distortion, or an order of the orbitals or charges.", "The ground state leaves out spin–orbit coupling, which is strong on Ru, and can change or remove the moments, and with them the order and any gap."]}, "run_times": {"this_property": ["r²SCAN relaxation in a fixed cell, 5 runs (10 atoms, 576 k-points, spin-polarised): from 12 s (2 steps) to 29 s (4 steps) on 16 vCPUs, summing to 1.8 min."]}}